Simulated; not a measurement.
{"material": "Yb₃Ge₅ on InGaAs₂(001)", "family": "semiconductors under one contact", "design": {"semiconductor": "InGaAs2", "face": "(001)", "contact": "Yb3Ge5"}, "name": "Yb₃Ge₅ on InGaAs₂(001)", "semiconductor": "InGaAs2", "semiconductor_face": "(001)", "contact": "Yb3Ge5", "contact_structure": "AlB₂ type with ordered vacancies", "contact_space_group": "P-62m", "spin": "none, so any magnetic order is left out", "terminating_element": null, "segregated_element": null, "method": "Periodic cells of alternating semiconductor and contact, each with two interfaces and its own orientation of the contact, which takes the strain. The learned potential PET-MAD chose each cell's endings and arrangement. Our DFT code then relaxed all but the semiconductor's middle in r²SCAN (PAW, 480 eV). A barrier joins r²SCAN's Fermi level to the bulk's HSE06 band edges through the electrostatic potential in that middle, with spin–orbit coupling in the valence edge. It and the interface energy are means of the cell's two interfaces. The interface energy is against the bulk semiconductor and the strained contact, whose strain energy is r²SCAN's, at the chemical potentials given, which are in the middle of any range that is left free, and against the pure element for any added atoms. What any stress in that crystal adds to their difference is taken out. The comparison with measurements doesn't test that strain energy. The interface energy with no reservoir has each cell at the potentials that favour it least, of those that the two crystals allow with the difference between the two mixed elements held as given. A relaxation has settled once its forces are under 0.12 eV/Å and the next step promises under 0.03 eV, or once they are under 0.35 eV/Å and two steps have gained under 0.03 eV.", "check_against_measurements": {"summary": "The calculated electron barriers were compared with 84 published values, for cleanly laid metals and a few silicides on 16 semiconductors, and their difference between two semiconductors under one contact was 0.42 eV off (root mean square), or 0.38 eV without two partly finished cases. Diamond, SiC, GaN and ZnO were then set aside, as their barriers had been 0.6 to 1.2 eV off in separate checks of changing the contact, and on the other eleven it was 0.30 eV off, against 0.58 eV for predicting none, with barriers that were 0.16 eV too low on average, and nearly 0.4 eV on ZnS, ZnTe and CdTe. The difference between two contacts on one III–V crystal was worse than predicting none, and so was that between two nitrides or other such compounds on Si or Ge. On Ge, counting a later comparison, six of the seven contacts that were calculated under 0.35 eV measure 0.49 to 0.60. The ordered alloys, InAs, GaSb, AlSb, AlP, BP, BAs, BeTe, CdSe, the polar faces of CdS, compound contacts on any of these but Si and Ge, hole barriers, interface energies and the effect of changing the face are unchecked.", "properties": {"electron barrier": {"bar": "missed, with an error in a change of 0.42 eV, against a bar of 0.40 and 1.50 for predicting no change, once two partly finished cases are counted", "least_change_taken_as_resolved": "0.45 eV"}}, "failed": {"a barrier's change between two contacts on one III–V crystal": "an error in a change of 0.22 eV, against a bar of 0.40 and 0.17 for predicting no change", "a barrier's change between two nitrides or other such compounds on Si or Ge": "an error in a change of 0.36 eV, against a bar of 0.40 and 0.26 for predicting no change"}}, "notes": ["arsenic's chemical potential is against its layers as r²SCAN relaxed them, which lie much further apart than in grey arsenic", "every interface is clean and at 0 K; the search lets the outer 3 to 4 Å of each crystal mix, which for a reactive metal can take up most or all of the contact, as that may be only 11 Å thick", "the search is short and can miss the lowest arrangement, and the barriers have no image lowering or band bending", "the k-mesh is shifted to leave out the zone's centre, so states at a band's very edge aren't sampled; a negative barrier means that the Fermi level lies in the band, and its size is rough", "VASP supplied the band edges' small steps from the k-mesh to the true extrema, and the spin–orbit shift", "the two mixed elements' chemical potentials differ as the energies of formation of InAs and GaAs do, or as nearly as the contact allows", "InGaAs₂ is an ordered crystal, which stands for the alloy with equal parts"], "caution": "Some of these results are doubtful; see the notes after them.", "electron_barrier_eV": -0.48, "hole_barrier_eV": 0.99, "hse06_band_gap_eV": 0.52, "interface_energy_J_per_m2": -0.17, "interface_energy_with_no_reservoir_J_per_m2": 0.47, "values_are": "means over the cells", "cells_without_a_result": 0, "barrier_standard_error_eV": 0.1, "barrier_standard_error_is": "from the 0.14 eV by which such a contact's cells usually scatter", "chemical_potentials_against_the_elements_eV": {"In": -0.36, "Ga": -0.49, "As": -0.36, "Yb": -0.88, "Ge": -0.53}, "cells": [{"contact_face": "(11-20)", "contact_strains_percent": [4.8, -0.7], "area_angstrom2": 103.5, "formula": "As53Ga24Ge40In24Yb31", "electron_barrier_eV": -0.48, "hole_barrier_eV": 1.0, "interface_energy_J_per_m2": -0.18, "rough_electron_barriers_at_the_semiconductors_upper_and_lower_faces_from_the_field_in_its_middle_eV": [-0.58, -0.38], "k_mesh": [4, 2, 1], "largest_force_eV_per_angstrom": 0.313, "relaxation_settled": false, "thickest_mixed_layer_angstrom": 2.6, "contact_atoms": 71, "contact_atoms_over_3.6_angstrom_from_the_semiconductors": 48, "structure_from_the_learned_potential": {"lattice_angstrom": [[0.0, 8.308, 0.0], [-12.462, 0.0, 0.0], [-0.022, -3.741, 41.164]], "species": ["Ge", "Ge", "Ge", "Ge", "Ge", "Ge", "Ge", "Ge", "Ge", "Ge", "Yb", "Yb", "Yb", "Yb", "Yb", "Yb", "As", "As", "As", "As", "As", "In", "In", "In", "In", "In", "In", "Yb", "As", "As", "As", "As", "As", "As", "Ga", "Ga", "Ga", "Ga", "Ga", "Ga", "As", "As", "As", "As", "As", "As", "In", "In", "In", "In", "In", "In", "As", "As", "As", "As", "As", "As", "Ga", "Ga", "Ga", "Ga", "Ga", "Ga", "As", "As", "As", "As", "As", "As", "In", "In", "In", "In", "In", "In", "As", "As", "As", "As", "As", "As", "Ga", "Ga", "Ga", "Ga", "Ga", "Ga", "As", "As", "As", "As", "As", "As", "In", "In", "In", "In", "In", "In", "As", "As", "As", "As", "As", "As", "Ga", "Ga", "Ga", "Ga", "Ga", "Ga", "As", "As", "As", "As", "As", "As", "Yb", "Yb", "Yb", "Yb", "Yb", "Yb", "Ge", "Ge", "Ge", "Ge", "Ge", "Ge", "Ge", "Ge", "Ge", "Ge", "Yb", "Yb", "Yb", "Yb", "Yb", "Yb", "Ge", "Ge", "Ge", "Ge", "Ge", "Ge", "Ge", "Ge", "Ge", "Ge", "Yb", "Yb", "Yb", "Yb", "Yb", "Yb", "Ge", "Ge", "Ge", "Ge", "Ge", "Ge", "Ge", "Ge", "Ge", "Ge", "Yb", "Yb", "Yb", "Yb", "Yb", "Yb"], "cartesian_positions_angstrom": [[-12.524, 3.728, -17.863], [-12.476, 7.891, -15.928], [-8.234, 7.864, -15.677], [-8.135, 3.752, -15.652], [-4.374, 3.752, -15.595], [-4.335, 7.926, -15.646], [-10.486, 3.695, -14.841], [-2.051, 3.723, -14.748], [-2.085, 7.825, -14.546], [-10.431, 7.898, -14.408], [-12.484, 1.766, -13.479], [-12.48, 5.613, -13.548], [-8.224, 1.683, -13.369], [-8.368, 5.768, -13.235], [-4.156, 5.879, -13.211], [-4.097, 1.742, -13.185], [-10.326, 3.548, -12.328], [-6.222, 3.917, -12.106], [-6.258, 8.061, -12.079], [-2.046, 3.94, -12.009], [-1.723, 8.096, -11.903], [-10.999, 7.346, -11.419], [-10.31, 1.454, -10.332], [-6.256, 1.889, -10.342], [-6.281, 6.014, -10.302], [-2.026, 6.017, -10.192], [-1.987, 1.944, -10.198], [-10.465, 4.566, -9.664], [-12.439, 6.348, -8.631], [-8.368, 6.299, -8.765], [-12.353, 2.2, -8.659], [-8.308, 2.136, -8.706], [-4.165, 1.985, -8.73], [-4.184, 6.157, -8.73], [-8.291, 0.021, -7.322], [-8.216, 4.297, -7.279], [-4.156, -0.056, -7.317], [-4.161, 4.099, -7.361], [0.003, 0.096, -7.251], [-12.528, 4.289, -7.184], [-10.364, 0.006, -5.935], [-10.357, 4.167, -5.943], [-6.225, -0.004, -5.943], [-6.185, 4.141, -5.928], [-2.087, 0.009, -5.931], [-2.138, 4.145, -5.914], [-10.385, 6.231, -4.323], [-10.385, 2.077, -4.323], [-6.231, 6.231, -4.323], [-6.231, 2.077, -4.323], [-2.077, 6.231, -4.323], [-2.077, 2.077, -4.323], [-8.308, 6.231, -2.726], [-8.308, 2.077, -2.726], [-4.154, 6.231, -2.726], [-4.154, 2.077, -2.726], [0.0, 6.231, -2.726], [-12.462, 2.077, -2.726], [-8.308, 0.0, -1.363], [-8.308, 4.154, -1.363], [-4.154, 0.0, -1.363], [-4.154, 4.154, -1.363], [0.0, 0.0, -1.363], [-12.462, 4.154, -1.363], [-10.385, 0.0, 0.0], [-10.385, 4.154, 0.0], [-6.231, 0.0, 0.0], [-6.231, 4.154, 0.0], [-2.077, 0.0, 0.0], [-2.077, 4.154, 0.0], [-10.385, 6.231, 1.597], [-10.385, 2.077, 1.597], [-6.231, 6.231, 1.597], [-6.231, 2.077, 1.597], [-2.077, 6.231, 1.597], [-2.077, 2.077, 1.597], [-8.308, 6.231, 3.195], [-8.308, 2.077, 3.195], [-4.154, 6.231, 3.195], [-4.154, 2.077, 3.195], [0.0, 6.231, 3.195], [-12.462, 2.077, 3.195], [-8.308, 0.0, 4.557], [-8.308, 4.154, 4.557], [-4.154, 0.0, 4.557], [-4.154, 4.154, 4.557], [0.0, 0.0, 4.557], [-12.462, 4.154, 4.557], [-10.387, -0.006, 5.949], [-10.387, 4.148, 5.952], [-6.228, -0.006, 5.949], [-6.229, 4.149, 5.951], [-2.078, -0.005, 5.927], [-2.077, 4.149, 5.928], [-2.086, 2.072, 7.496], [-2.086, 6.227, 7.496], [-6.226, 2.071, 7.53], [-10.395, 2.07, 7.531], [-6.225, 6.227, 7.53], [-10.395, 6.227, 7.531], [-0.022, 2.06, 9.139], [-0.022, 6.223, 9.139], [-4.143, 2.066, 9.149], [-4.143, 6.221, 9.149], [-8.309, 2.061, 9.158], [-8.308, 6.223, 9.158], [-0.178, 4.141, 10.464], [-0.19, 8.295, 10.478], [-3.974, 4.143, 10.482], [-3.969, 8.298, 10.484], [-8.306, 8.295, 10.505], [-8.317, 4.141, 10.489], [-10.421, 4.151, 11.94], [-10.417, -0.003, 11.975], [-6.198, -0.004, 11.969], [-6.21, 4.149, 11.974], [-2.074, 4.142, 12.124], [-2.074, 8.296, 12.135], [-0.016, 2.083, 13.133], [-0.017, 6.201, 13.132], [-8.33, 6.216, 13.252], [-8.33, 2.064, 13.251], [-4.115, 6.213, 13.199], [-4.114, 2.07, 13.199], [-10.483, 4.136, 14.507], [-10.554, 8.29, 14.519], [-6.193, 4.14, 14.51], [-6.164, 8.294, 14.495], [-0.492, -0.013, 15.409], [-0.332, 4.143, 15.518], [-3.923, 4.142, 15.591], [-3.86, -0.013, 15.574], [-8.361, -0.009, 15.714], [-8.343, 4.146, 15.779], [-6.205, 6.236, 16.82], [-6.205, 2.048, 16.82], [-10.407, 6.207, 16.887], [-10.406, 2.072, 16.886], [-2.149, 6.191, 16.966], [-2.149, 2.093, 16.965], [-0.028, 8.293, 17.913], [-0.014, 4.138, 18.041], [-4.378, 8.298, 18.112], [-4.42, 4.144, 18.128], [-8.062, 8.292, 18.237], [-7.951, 4.139, 18.31], [-10.377, -0.007, 19.253], [-10.294, 4.146, 19.301], [-2.144, -0.007, 19.27], [-2.204, 4.147, 19.338], [-12.509, 6.221, 20.51], [-12.512, 2.056, 20.513], [-4.227, 6.226, 20.523], [-4.225, 2.061, 20.525], [-8.385, 6.236, 20.584], [-8.384, 2.049, 20.583], [-6.297, 8.301, 21.572], [-6.314, 4.144, 21.529], [-10.52, 8.298, 21.782], [-10.612, 4.136, 21.796], [-2.098, 8.286, 21.772], [-1.988, 4.139, 21.825], [-4.256, -0.007, 23.056], [-4.247, 4.153, 22.962], [-8.344, -0.003, 23.044], [-8.365, 4.143, 22.957], [-6.291, 6.214, 24.183], [-6.278, 2.091, 24.191], [-10.423, 6.157, 24.162], [-10.422, 2.117, 24.182], [-2.169, 6.176, 24.183], [-2.175, 2.101, 24.168]]}, "structure_relaxed_in_r2scan": {"lattice_angstrom": [[0.0, 8.308, 0.0], [-12.462, 0.0, 0.0], [-0.022, -3.689, 40.12]], "species": ["Ge", "Ge", "Ge", "Ge", "Ge", "Ge", "Ge", "Ge", "Ge", "Ge", "Yb", "Yb", "Yb", "Yb", "Yb", "Yb", "As", "As", "As", "As", "As", "In", "In", "In", "In", "In", "In", "Yb", "As", "As", "As", "As", "As", "As", "Ga", "Ga", "Ga", "Ga", "Ga", "Ga", "As", "As", "As", "As", "As", "As", "In", "In", "In", "In", "In", "In", "As", "As", "As", "As", "As", "As", "Ga", "Ga", "Ga", "Ga", "Ga", "Ga", "As", "As", "As", "As", "As", "As", "In", "In", "In", "In", "In", "In", "As", "As", "As", "As", "As", "As", "Ga", "Ga", "Ga", "Ga", "Ga", "Ga", "As", "As", "As", "As", "As", "As", "In", "In", "In", "In", "In", "In", "As", "As", "As", "As", "As", "As", "Ga", "Ga", "Ga", "Ga", "Ga", "Ga", "As", "As", "As", "As", "As", "As", "Yb", "Yb", "Yb", "Yb", "Yb", "Yb", "Ge", "Ge", "Ge", "Ge", "Ge", "Ge", "Ge", "Ge", "Ge", "Ge", "Yb", "Yb", "Yb", "Yb", "Yb", "Yb", "Ge", "Ge", "Ge", "Ge", "Ge", "Ge", "Ge", "Ge", "Ge", "Ge", "Yb", "Yb", "Yb", "Yb", "Yb", "Yb", "Ge", "Ge", "Ge", "Ge", "Ge", "Ge", "Ge", "Ge", "Ge", "Ge", "Yb", "Yb", "Yb", "Yb", "Yb", "Yb"], "cartesian_positions_angstrom": [[-12.42, 3.685, -16.658], [-12.418, 7.864, -15.963], [-8.004, 7.826, -15.301], [-7.896, 3.691, -15.338], [-4.461, 3.709, -15.29], [-4.454, 7.891, -15.279], [-10.383, 3.656, -14.694], [-1.986, 3.668, -14.552], [-2.023, 7.794, -14.395], [-10.381, 7.87, -14.3], [-12.392, 1.712, -13.523], [-12.408, 5.603, -13.56], [-8.319, 1.666, -13.222], [-8.433, 5.664, -13.158], [-4.094, 5.803, -13.123], [-4.022, 1.731, -13.083], [-10.397, 3.542, -12.207], [-6.215, 3.978, -12.064], [-6.229, 8.143, -12.051], [-1.981, 4.027, -11.964], [-1.59, 8.158, -11.884], [-10.85, 7.242, -11.373], [-10.347, 1.446, -10.361], [-6.256, 1.929, -10.321], [-6.29, 6.075, -10.316], [-2.033, 6.096, -10.192], [-1.978, 2.019, -10.214], [-10.474, 4.56, -9.621], [-12.415, 6.302, -8.619], [-8.411, 6.274, -8.768], [-12.356, 2.16, -8.632], [-8.335, 2.123, -8.692], [-4.152, 2.016, -8.709], [-4.197, 6.197, -8.701], [-8.31, 0.002, -7.337], [-8.231, 4.258, -7.299], [-4.164, -0.033, -7.309], [-4.161, 4.12, -7.359], [0.001, 0.053, -7.253], [-12.532, 4.258, -7.191], [-10.369, 0.003, -5.921], [-10.363, 4.162, -5.929], [-6.242, -0.001, -5.938], [-6.197, 4.147, -5.926], [-2.092, 0.006, -5.922], [-2.139, 4.146, -5.905], [-10.385, 6.231, -4.323], [-10.385, 2.077, -4.323], [-6.231, 6.231, -4.323], [-6.231, 2.077, -4.323], [-2.077, 6.231, -4.323], [-2.077, 2.077, -4.323], [-8.308, 6.231, -2.726], [-8.308, 2.077, -2.726], [-4.154, 6.231, -2.726], [-4.154, 2.077, -2.726], [0.0, 6.231, -2.726], [-12.462, 2.077, -2.726], [-8.308, 0.0, -1.363], [-8.308, 4.154, -1.363], [-4.154, 0.0, -1.363], [-4.154, 4.154, -1.363], [0.0, 0.0, -1.363], [-12.462, 4.154, -1.363], [-10.385, 0.0, 0.0], [-10.385, 4.154, 0.0], [-6.231, 0.0, 0.0], [-6.231, 4.154, 0.0], [-2.077, 0.0, 0.0], [-2.077, 4.154, 0.0], [-10.385, 6.231, 1.597], [-10.385, 2.077, 1.597], [-6.231, 6.231, 1.597], [-6.231, 2.077, 1.597], [-2.077, 6.231, 1.597], [-2.077, 2.077, 1.597], [-8.308, 6.231, 3.195], [-8.308, 2.077, 3.195], [-4.154, 6.231, 3.195], [-4.154, 2.077, 3.195], [0.0, 6.231, 3.195], [-12.462, 2.077, 3.195], [-8.308, 0.0, 4.557], [-8.308, 4.154, 4.557], [-4.154, 0.0, 4.557], [-4.154, 4.154, 4.557], [0.0, 0.0, 4.557], [-12.462, 4.154, 4.557], [-10.39, -0.001, 5.944], [-10.389, 4.153, 5.943], [-6.235, -0.001, 5.939], [-6.234, 4.153, 5.936], [-2.076, -0.001, 5.917], [-2.077, 4.153, 5.921], [-2.086, 2.074, 7.514], [-2.086, 6.233, 7.514], [-6.244, 2.078, 7.545], [-10.401, 2.077, 7.554], [-6.244, 6.228, 7.545], [-10.401, 6.23, 7.553], [-0.032, 2.074, 9.155], [-0.033, 6.232, 9.154], [-4.15, 2.075, 9.134], [-4.15, 6.229, 9.134], [-8.323, 2.077, 9.17], [-8.323, 6.225, 9.17], [-0.208, 4.153, 10.514], [-0.195, 8.306, 10.524], [-3.974, 4.152, 10.496], [-3.967, 8.306, 10.492], [-8.323, 8.305, 10.544], [-8.316, 4.151, 10.557], [-10.455, 4.155, 11.943], [-10.447, 0.001, 11.936], [-6.198, 0.007, 11.891], [-6.187, 4.161, 11.893], [-2.106, 4.152, 12.157], [-2.102, 8.306, 12.156], [0.006, 2.078, 13.108], [0.006, 6.224, 13.109], [-8.396, 6.227, 13.352], [-8.397, 2.073, 13.353], [-4.246, 6.235, 13.12], [-4.247, 2.072, 13.12], [-10.455, 4.149, 14.485], [-10.564, 8.301, 14.466], [-6.351, 4.148, 14.404], [-6.305, 8.3, 14.389], [-0.633, -0.004, 15.169], [-0.468, 4.15, 15.232], [-3.917, 4.153, 15.273], [-3.894, -0.002, 15.31], [-8.393, -0.005, 15.856], [-8.388, 4.149, 16.061], [-6.184, 6.22, 16.518], [-6.183, 2.076, 16.516], [-10.534, 6.232, 16.616], [-10.536, 2.064, 16.614], [-2.172, 6.222, 16.72], [-2.172, 2.08, 16.719], [-0.001, 8.304, 17.667], [-0.012, 4.148, 17.708], [-4.464, 8.302, 17.778], [-4.349, 4.148, 17.749], [-7.089, 8.305, 18.441], [-6.753, 4.148, 18.617], [-10.112, -0.008, 18.773], [-10.179, 4.142, 18.811], [-2.187, -0.002, 18.922], [-2.135, 4.15, 19.021], [-12.447, 6.269, 19.975], [-12.451, 2.021, 19.976], [-4.156, 6.212, 20.067], [-4.155, 2.088, 20.066], [-8.42, 6.202, 20.127], [-8.419, 2.094, 20.125], [-6.264, 8.304, 20.935], [-6.218, 4.15, 21.075], [-10.654, 8.306, 21.307], [-10.814, 4.142, 21.323], [-1.809, 8.284, 21.388], [-1.503, 4.138, 21.501], [-4.13, 0.001, 22.362], [-4.009, 4.148, 22.35], [-8.336, 0.002, 22.348], [-8.382, 4.146, 22.324], [-6.223, 6.226, 23.353], [-6.218, 2.098, 23.363], [-10.248, 6.161, 23.448], [-10.251, 2.143, 23.491], [-2.21, 6.19, 23.542], [-2.211, 2.081, 23.539]]}}, {"contact_face": "(11-20)", "contact_strains_percent": [4.8, -0.7], "area_angstrom2": 103.5, "formula": "As54Ga24Ge40In24Yb31", "electron_barrier_eV": -0.47, "hole_barrier_eV": 0.99, "interface_energy_J_per_m2": -0.15, "rough_electron_barriers_at_the_semiconductors_upper_and_lower_faces_from_the_field_in_its_middle_eV": [-0.53, -0.41], "k_mesh": [4, 2, 1], "largest_force_eV_per_angstrom": 0.176, "relaxation_settled": false, "thickest_mixed_layer_angstrom": 4.5, "contact_atoms": 71, "contact_atoms_over_3.6_angstrom_from_the_semiconductors": 44, "structure_from_the_learned_potential": {"lattice_angstrom": [[8.308, 0.0, 0.0], [0.0, 12.462, 0.0], [-4.185, -4.639, 41.26]], "species": ["Ge", "Ge", "Ge", "Ge", "Ge", "Ge", "Ge", "Ge", "Ge", "Ge", "As", "Yb", "Yb", "Yb", "Yb", "Yb", "Yb", "As", "As", "As", "As", "As", "In", "In", "In", "In", "In", "In", "Yb", "As", "As", "As", "As", "As", "As", "Ga", "Ga", "Ga", "Ga", "Ga", "Ga", "As", "As", "As", "As", "As", "As", "In", "In", "In", "In", "In", "In", "As", "As", "As", "As", "As", "As", "Ga", "Ga", "Ga", "Ga", "Ga", "Ga", "As", "As", "As", "As", "As", "As", "In", "In", "In", "In", "In", "In", "As", "As", "As", "As", "As", "As", "Ga", "Ga", "Ga", "Ga", "Ga", "Ga", "As", "As", "As", "As", "As", "As", "In", "In", "In", "In", "In", "In", "As", "As", "As", "As", "As", "As", "Ga", "Ga", "Ga", "Ga", "Ga", "Ga", "As", "As", "As", "As", "As", "As", "Yb", "Yb", "Yb", "Yb", "Yb", "Yb", "Ge", "Ge", "Ge", "Ge", "Ge", "Ge", "Ge", "Ge", "Ge", "Ge", "Yb", "Yb", "Yb", "Yb", "Yb", "Yb", "Ge", "Ge", "Ge", "Ge", "Ge", "Ge", "Ge", "Ge", "Ge", "Ge", "Yb", "Yb", "Yb", "Yb", "Yb", "Yb", "Ge", "Ge", "Ge", "Ge", "Ge", "Ge", "Ge", "Ge", "Ge", "Ge", "Yb", "Yb", "Yb", "Yb", "Yb", "Yb"], "cartesian_positions_angstrom": [[6.258, 2.581, -18.088], [2.103, 2.565, -17.998], [6.262, 10.812, -15.666], [2.101, 6.804, -15.607], [6.256, 6.472, -15.629], [2.103, 10.718, -15.558], [6.256, 3.051, -15.59], [2.104, 4.428, -14.748], [2.094, 0.588, -14.652], [6.252, 0.666, -14.758], [6.255, 8.578, -14.116], [4.127, 6.544, -13.256], [0.072, 6.542, -13.26], [4.213, 10.855, -13.247], [0.004, 10.851, -13.244], [4.12, 2.533, -13.333], [0.086, 2.545, -13.338], [6.253, 4.614, -12.256], [6.28, 0.581, -12.32], [2.095, 8.555, -12.1], [2.105, 4.458, -11.98], [2.119, 0.212, -11.995], [6.228, 9.2, -10.995], [2.086, 2.303, -10.31], [6.241, 6.472, -10.246], [2.084, 10.453, -10.236], [2.083, 6.558, -10.234], [6.245, 2.834, -10.399], [6.218, 12.184, -9.626], [4.217, 10.299, -8.75], [8.243, 10.303, -8.766], [8.273, 2.1, -8.758], [4.209, 2.103, -8.76], [8.318, 6.227, -8.66], [4.158, 6.23, -8.662], [0.052, -0.103, -7.303], [8.321, 4.155, -7.288], [8.313, 8.29, -7.276], [4.104, 12.357, -7.292], [4.157, 4.157, -7.29], [4.154, 8.285, -7.268], [6.235, -0.0, -5.972], [6.238, 4.152, -5.941], [6.235, 8.314, -5.925], [2.076, 12.474, -5.94], [2.085, 4.136, -5.935], [2.078, 8.314, -5.922], [6.231, 10.385, -4.323], [6.231, 2.077, -4.323], [6.231, 6.231, -4.323], [2.077, 10.385, -4.323], [2.077, 2.077, -4.323], [2.077, 6.231, -4.323], [0.0, 10.385, -2.726], [8.308, 2.077, -2.726], [8.308, 6.231, -2.726], [4.154, 10.385, -2.726], [4.154, 2.077, -2.726], [4.154, 6.231, -2.726], [0.0, 0.0, -1.363], [8.308, 4.154, -1.363], [8.308, 8.308, -1.363], [4.154, 12.462, -1.363], [4.154, 4.154, -1.363], [4.154, 8.308, -1.363], [6.231, 0.0, 0.0], [6.231, 4.154, 0.0], [6.231, 8.308, 0.0], [2.077, 12.462, 0.0], [2.077, 4.154, 0.0], [2.077, 8.308, 0.0], [6.231, 10.385, 1.597], [6.231, 2.077, 1.597], [6.231, 6.231, 1.597], [2.077, 10.385, 1.597], [2.077, 2.077, 1.597], [2.077, 6.231, 1.597], [0.0, 10.385, 3.195], [8.308, 2.077, 3.195], [8.308, 6.231, 3.195], [4.154, 10.385, 3.195], [4.154, 2.077, 3.195], [4.154, 6.231, 3.195], [0.0, 0.0, 4.557], [8.308, 4.154, 4.557], [8.308, 8.308, 4.557], [4.154, 12.462, 4.557], [4.154, 4.154, 4.557], [4.154, 8.308, 4.557], [6.231, -0.017, 5.95], [6.232, 4.16, 5.94], [6.232, 8.304, 5.938], [2.078, 12.456, 5.938], [2.077, 4.137, 5.939], [2.077, 8.315, 5.95], [2.074, 6.219, 7.499], [6.227, 2.079, 7.501], [2.073, 2.061, 7.523], [6.228, 6.237, 7.523], [6.228, 10.363, 7.534], [2.074, 10.399, 7.534], [4.144, 6.222, 9.14], [4.156, 2.063, 9.142], [8.313, 6.222, 9.141], [8.298, 2.062, 9.142], [8.305, 10.377, 9.163], [4.151, 10.374, 9.164], [4.153, 4.143, 10.475], [8.302, 4.142, 10.474], [4.301, 0.002, 10.493], [3.995, 8.283, 10.491], [0.151, 8.286, 10.49], [8.15, 0.002, 10.495], [2.075, 0.032, 11.938], [6.231, 8.264, 11.931], [6.228, 4.177, 11.992], [2.074, 4.125, 11.992], [6.228, -0.001, 12.116], [2.074, 8.293, 12.112], [4.16, 10.372, 13.089], [8.302, 10.378, 13.093], [8.297, 2.036, 13.242], [4.168, 2.039, 13.241], [0.012, 6.25, 13.237], [4.14, 6.254, 13.241], [2.083, 12.299, 14.45], [6.229, 8.43, 14.446], [2.076, 4.221, 14.511], [6.231, 4.066, 14.516], [6.228, 10.796, 15.418], [2.075, 9.91, 15.387], [6.228, 1.812, 15.651], [2.072, 6.49, 15.632], [2.074, 2.032, 15.694], [6.229, 6.244, 15.707], [4.146, 4.144, 16.856], [8.315, 4.144, 16.856], [4.199, 8.272, 16.884], [8.259, 8.273, 16.886], [4.117, 0.011, 16.887], [8.344, 0.01, 16.881], [6.231, 10.376, 17.91], [2.075, 10.373, 17.868], [6.229, 2.276, 18.148], [2.076, 2.289, 18.213], [6.232, 5.982, 18.23], [2.077, 6.044, 18.125], [6.226, 12.48, 19.248], [2.069, 12.461, 19.27], [6.222, 8.276, 19.285], [2.068, 8.298, 19.228], [4.147, 10.384, 20.536], [8.308, 10.384, 20.537], [4.173, 2.085, 20.57], [8.282, 2.086, 20.569], [4.135, 6.232, 20.577], [8.319, 6.232, 20.578], [6.227, 4.19, 21.683], [2.073, 4.138, 21.618], [6.224, 8.329, 21.817], [2.071, 8.315, 21.788], [6.225, 12.432, 21.78], [2.07, 12.507, 21.817], [6.224, 6.185, 23.177], [2.064, 6.162, 23.094], [6.223, 2.144, 23.123], [2.065, 2.183, 23.152], [4.129, 4.127, 24.418], [8.32, 4.127, 24.427], [4.164, 8.278, 24.262], [8.286, 8.284, 24.269], [4.191, 0.057, 24.216], [8.26, 0.054, 24.213]]}, "structure_relaxed_in_r2scan": {"lattice_angstrom": [[8.308, 0.0, 0.0], [0.0, 12.462, 0.0], [-4.167, -4.549, 40.141]], "species": ["Ge", "Ge", "Ge", "Ge", "Ge", "Ge", "Ge", "Ge", "Ge", "Ge", "As", "Yb", "Yb", "Yb", "Yb", "Yb", "Yb", "As", "As", "As", "As", "As", "In", "In", "In", "In", "In", "In", "Yb", "As", "As", "As", "As", "As", "As", "Ga", "Ga", "Ga", "Ga", "Ga", "Ga", "As", "As", "As", "As", "As", "As", "In", "In", "In", "In", "In", "In", "As", "As", "As", "As", "As", "As", "Ga", "Ga", "Ga", "Ga", "Ga", "Ga", "As", "As", "As", "As", "As", "As", "In", "In", "In", "In", "In", "In", "As", "As", "As", "As", "As", "As", "Ga", "Ga", "Ga", "Ga", "Ga", "Ga", "As", "As", "As", "As", "As", "As", "In", "In", "In", "In", "In", "In", "As", "As", "As", "As", "As", "As", "Ga", "Ga", "Ga", "Ga", "Ga", "Ga", "As", "As", "As", "As", "As", "As", "Yb", "Yb", "Yb", "Yb", "Yb", "Yb", "Ge", "Ge", "Ge", "Ge", "Ge", "Ge", "Ge", "Ge", "Ge", "Ge", "Yb", "Yb", "Yb", "Yb", "Yb", "Yb", "Ge", "Ge", "Ge", "Ge", "Ge", "Ge", "Ge", "Ge", "Ge", "Ge", "Yb", "Yb", "Yb", "Yb", "Yb", "Yb", "Ge", "Ge", "Ge", "Ge", "Ge", "Ge", "Ge", "Ge", "Ge", "Ge", "Yb", "Yb", "Yb", "Yb", "Yb", "Yb"], "cartesian_positions_angstrom": [[6.245, 2.564, -17.401], [2.091, 2.479, -16.527], [6.248, 10.904, -15.361], [2.091, 6.844, -15.373], [6.245, 6.356, -15.372], [2.092, 10.686, -15.309], [6.246, 3.671, -14.984], [2.092, 4.379, -14.654], [2.092, 0.705, -14.649], [6.245, 0.998, -14.693], [6.246, 8.614, -14.1], [4.136, 6.484, -13.232], [0.044, 6.481, -13.233], [4.22, 11.017, -13.203], [-0.033, 10.998, -13.195], [4.081, 2.537, -13.248], [0.104, 2.535, -13.251], [6.242, 4.608, -12.229], [6.253, 0.627, -12.229], [2.088, 8.47, -12.066], [2.089, 4.362, -11.925], [2.091, 0.116, -11.906], [6.208, 9.263, -11.11], [2.082, 2.193, -10.259], [6.233, 6.556, -10.27], [2.079, 10.406, -10.21], [2.081, 6.504, -10.234], [6.239, 2.754, -10.404], [6.221, 12.098, -9.644], [4.249, 10.305, -8.722], [8.206, 10.306, -8.736], [8.252, 2.082, -8.712], [4.219, 2.08, -8.712], [8.299, 6.228, -8.649], [4.168, 6.226, -8.646], [0.034, -0.093, -7.302], [8.31, 4.154, -7.291], [8.303, 8.295, -7.279], [4.116, 12.37, -7.294], [4.157, 4.152, -7.291], [4.157, 8.291, -7.272], [6.231, -0.001, -5.942], [6.233, 4.153, -5.921], [6.232, 8.31, -5.905], [2.074, 12.473, -5.931], [2.079, 4.14, -5.926], [2.075, 8.312, -5.917], [6.231, 10.385, -4.323], [6.231, 2.077, -4.323], [6.231, 6.231, -4.323], [2.077, 10.385, -4.323], [2.077, 2.077, -4.323], [2.077, 6.231, -4.323], [0.0, 10.385, -2.726], [8.308, 2.077, -2.726], [8.308, 6.231, -2.726], [4.154, 10.385, -2.726], [4.154, 2.077, -2.726], [4.154, 6.231, -2.726], [0.0, 0.0, -1.363], [8.308, 4.154, -1.363], [8.308, 8.308, -1.363], [4.154, 12.462, -1.363], [4.154, 4.154, -1.363], [4.154, 8.308, -1.363], [6.231, 0.0, 0.0], [6.231, 4.154, 0.0], [6.231, 8.308, 0.0], [2.077, 12.462, 0.0], [2.077, 4.154, 0.0], [2.077, 8.308, 0.0], [6.231, 10.385, 1.597], [6.231, 2.077, 1.597], [6.231, 6.231, 1.597], [2.077, 10.385, 1.597], [2.077, 2.077, 1.597], [2.077, 6.231, 1.597], [0.0, 10.385, 3.195], [8.308, 2.077, 3.195], [8.308, 6.231, 3.195], [4.154, 10.385, 3.195], [4.154, 2.077, 3.195], [4.154, 6.231, 3.195], [0.0, 0.0, 4.557], [8.308, 4.154, 4.557], [8.308, 8.308, 4.557], [4.154, 12.462, 4.557], [4.154, 4.154, 4.557], [4.154, 8.308, 4.557], [6.231, -0.015, 5.936], [6.231, 4.154, 5.922], [6.231, 8.313, 5.926], [2.077, 12.456, 5.925], [2.077, 4.151, 5.923], [2.077, 8.322, 5.935], [2.077, 6.23, 7.512], [6.231, 2.076, 7.513], [2.077, 2.07, 7.517], [6.231, 6.234, 7.516], [6.232, 10.37, 7.552], [2.078, 10.399, 7.551], [4.153, 6.23, 9.12], [4.154, 2.076, 9.12], [8.308, 6.23, 9.12], [8.308, 2.076, 9.12], [8.309, 10.385, 9.159], [4.154, 10.385, 9.159], [4.155, 4.152, 10.481], [8.302, 4.153, 10.481], [4.271, 0.016, 10.507], [4.042, 8.29, 10.502], [0.114, 8.29, 10.503], [8.194, 0.017, 10.507], [2.078, 0.069, 11.947], [6.232, 8.23, 11.94], [6.229, 4.178, 11.922], [2.075, 4.144, 11.923], [6.232, 0.032, 12.068], [2.078, 8.253, 12.064], [4.16, 10.381, 13.023], [8.304, 10.381, 13.023], [8.328, 2.036, 13.214], [4.138, 2.037, 13.214], [-0.011, 6.277, 13.238], [4.169, 6.278, 13.237], [2.078, 12.07, 14.418], [6.233, 8.622, 14.399], [2.082, 4.247, 14.357], [6.236, 4.053, 14.357], [6.232, 11.252, 15.046], [2.078, 9.282, 14.907], [6.232, 1.691, 15.367], [2.078, 6.6, 15.411], [2.078, 1.982, 15.488], [6.232, 6.292, 15.525], [4.15, 4.162, 16.478], [8.319, 4.163, 16.478], [4.239, 8.252, 16.639], [8.227, 8.252, 16.639], [4.099, 0.08, 16.639], [8.366, 0.08, 16.639], [6.232, 10.441, 17.506], [2.078, 10.336, 17.359], [6.234, 2.454, 17.791], [2.079, 2.559, 17.955], [6.233, 5.705, 17.99], [2.08, 5.867, 17.854], [6.233, 12.572, 18.795], [2.079, 12.542, 18.785], [6.234, 8.218, 18.845], [2.08, 8.26, 18.759], [4.141, 10.405, 19.987], [8.325, 10.405, 19.987], [4.191, 2.019, 20.053], [8.276, 2.019, 20.053], [4.163, 6.357, 20.079], [8.304, 6.356, 20.079], [6.233, 4.211, 20.716], [2.079, 4.171, 20.439], [6.233, 8.584, 21.333], [2.079, 8.408, 21.227], [6.233, 12.257, 21.261], [2.08, 12.477, 21.236], [6.233, 6.203, 22.32], [2.079, 6.08, 22.266], [6.233, 2.175, 22.275], [2.079, 2.298, 22.284], [4.114, 4.184, 23.531], [8.352, 4.184, 23.533], [4.138, 8.198, 23.428], [8.329, 8.198, 23.427], [4.19, 0.182, 23.392], [8.276, 0.182, 23.392]]}}], "notes_on_the_results": {"notes": ["in cells 1 and 2 the two interfaces together are rich in the semiconductor's anions, as the search could choose among a face's endings and add atoms; a real contact with fewer to draw on could have another barrier", "the relaxation of cells 1 and 2 stopped before it had settled, so those values aren't a fully relaxed interface's", "at electron barriers under 0.17 eV the Fermi level is inside r²SCAN's own conduction band, whose electrons may hold the barrier up", "in all of its cells the two crystals have mixed, so the interface isn't abrupt: the barrier there is that of the mixed layer found, and not of the contact's own crystal and face, and the interface energy includes the heat of that reaction, as far as this thin cell and short search let it go", "the search could add or remove atoms at the chemical potentials given, as if from a reservoir, and the interface energy includes what that gained; had the two crystals been their only source, with pure elements left over or the alloy's proportions shifted, the same cells would give 0.47 J/m², or less if those elements reacted in turn", "the learned potential has this contact's own cell up to 6% from r²SCAN's, so its choice of cells is less sure", "along (001) this ordered alloy is a stack of pure planes, and the search tried only three of each face's four endings, so which parent compound's layer meets the contact, and a surplus of up to a plane, may come from that limit or from only a slight preference", "the calculated gap is 0.2 to 0.4 eV narrower than the measured one"]}, "run_times": ["structure search with the learned potential PET-MAD, 2 runs (172 to 173 atoms): 561 to 656 s each on 16 vCPUs (AMD EPYC).", "r²SCAN relaxation in our DFT code, 2 runs (172 to 173 atoms): 4,228 to 4,627 s each on 60 vCPUs (AMD EPYC).", "r²SCAN single point in our DFT code, 2 runs (172 to 173 atoms): 723 to 1,514 s each on 60 vCPUs (AMD EPYC, Intel Xeon).", "r²SCAN relaxation of the bulk contact, strained and unstrained, in our DFT code, 2 runs (8 atoms): 155 to 177 s each on 4 vCPUs (AMD EPYC)."]}